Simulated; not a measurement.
{"formula": "RbZnBe3F9", "space_group": "P-6c2", "property": "point defect", "of": {"defect": "Tb on Zn's site"}, "method": {"name": "HSE06 supercell at one k-point, with the atoms held where r²SCAN left them after a search in PBEsol, and corrected for its size, with the 4f electrons of Tb held in the core, as many as Tb³⁺ has", "program": "VASP 6.6.1, with our DFT code for the band gap and the permittivities, and pydefect 0.10.1 for the correction", "known_error": "This sort of defect wasn't checked systematically, but donors' levels deeper than 0.1 eV were 0.3 eV from measured ones on average, and anion vacancies' 0.5 eV; any level at which the 4f shell of Tb gains or loses an electron is missing, and so is any charge that needs one."}, "notes": ["Charges from +1 to −1 were calculated, in a supercell of 84 atoms whose images lie 9.7 Å apart. There, at one mean-value k-point, away from Γ, VASP relaxed twelve defect structures with PBEsol, and then, with r²SCAN, the best at each charge that the defect held. A relaxation stops, often at its first step in the second functional, once it is predicted to gain under 4 meV more in the first or 8 meV in the second, and that gain is counted. One that runs out of steps may have up to 50 meV left. The size correction (after Kumagai and Oba) uses a static permittivity of 4.3 to 5.1 by axis.", "The 4f electrons of Tb are held in the core, so any band edge, level or trapping that they would bring is left out.", "This Tb has its usual valence at a charge of +1, so at −1 the last electrons may be trapped on the host's atoms beside it. Only the nearest neighbours are listed, so longer bonds may be left out.", "The remaining notes are on the crystal's structure and ground state.", "The gap of a halide in r²SCAN is typically 25 to 35% too narrow, by our tests."], "caution": "Some of these results are doubtful; see the notes after them.", "values": {"host_band_gap_eV": 8.8, "stable_charges": [1, -1], "transition_levels": [{"charges": "+1/-1", "above_valence_band_eV": 7.6, "below_conduction_band_eV": 1.21}]}, "structure": {"cell": {"a": 6.675, "c": 9.674}, "sites": [["Rb", "2a", 0, 0, 0], ["Zn", "2c", "1/3", "2/3", 0], ["Be", "6k", 0.4561, 0.0559, 0.25], ["F", "6k", 0.4249, 0.2766, 0.25], ["F", "12l", 0.0817, 0.4213, 0.1192]], "relaxed_in": "r²SCAN", "starting_structure": "a calculated one from the Materials Project"}, "ground_state": {"method": "r²SCAN", "program": "our DFT code", "energy_above_hull_meV_per_atom": 0, "magnetic_order": "none"}, "notes_on_the_results": {"notes": ["VASP then ran HSE06 on three of the defect's structures and on the perfect cell, with the atoms held. Those are the states that were stable in r²SCAN or might become so, and the hybrid hasn't tested any other charge. The valence-band top is the perfect cell's highest level, moved by r²SCAN's step from its k-point to the true top, and the gap of 8.8 eV is HSE06's by our DFT code.", "As the Fermi level rises through the gap, the defect's charge goes from +1 to −1. (+1/−1) lies 7.60 eV above the valence-band top and 1.21 eV below the conduction-band bottom. It takes more than one electron at once (negative U), and there the charge 0 lies 0.41 eV higher.", "Counting from the valence-band top, the study from r²SCAN's energies, in the same gap, has (+1/0) at 6.58 eV; (0/−1) unsettled at 8.51 eV. That study's energy at a charge of 0 isn't plain r²SCAN's, whose self-interaction tends to spread a carrier. The trapped electron's energy is taken from its orbital, as calculated in the same structure without that carrier.", "At a charge of +1, it has 6 F at 2.17 Å, where Zn had 6 F at 2.02 Å. At a charge of −1, it has 6 F at 2.18 to 2.28 Å, where Zn had 6 F at 2.02 Å, and lies 0.9 Å off the site, and 3 F atoms have moved 1.0 to 1.1 Å away from the defect's site.", "With self-interaction taken out, the study in r²SCAN traps an electron 2.22 eV from the conduction-band bottom, at a charge of 0. Methods can differ by half an eV or more on such a carrier, even on one structure.", "HSE06 often makes so wide a gap too narrow, by a few tenths of an eV or, in the widest, by over 2 eV, so levels may lie further from one edge or both than is given, and one just inside the true gap may be missed."]}, "run_times": {"this_property": ["Our DFT code, r²SCAN single point (28 atoms, 48 k-points): 18 s on 4 vCPUs (Intel Xeon).", "Our DFT code, HSE06 single point with band energies (28 atoms, 18 k-points, bands at 1 k-point): 59 s on 16 vCPUs (Intel Xeon).", "Our DFT code, r²SCAN single point with band energies (28 atoms, 75 k-points, bands at 4 k-points): 26 s on 4 vCPUs (Intel Xeon).", "Our DFT code, r²SCAN DFPT Γ-point phonons, permittivity and Born charges with their ground state (28 atoms, 48 k-points, further k-points of its own for the field's response): 1.8 min on 16 vCPUs (Intel Xeon).", "pydefect, finite-size charge corrections, 17 runs: 2 to 4 s each on 4 vCPUs, summing to 45 s.", "Its runs, timed or not, include those on the perfect crystal, and the semilocal search for the defect's structures."]}}